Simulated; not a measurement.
{"step": "NiCp(NO)* + O* → Ni(NO)* + cyclo[CH(O)CHCHCHCH]*", "abbreviations": {"Cp": "cyclopentadienyl, C5H5"}, "face": "Ni(111)", "about": "Part of a network of reactions for the thermal atomic layer deposition of Ni on itself. The slab was cut from the crystal at rev-vdW-DF2's lattice (a = 3.497 Å), and is 6.1 Å thick, with its lowest 50% of atoms held. It's a magnet in rev-vdW-DF2, with up to 0.7 μB on an atom, and the learned potentials that proposed its structures take no spin. In rev-vdW-DF2's tests of this slab with Cl, CO and an adatom, a finer k-mesh than the energies' moved an energy of adsorption by up to 0.01 eV (0.8%), a wider cell (where the site was the same) by 0.007 eV (0.4%), and more held layers by 0.01 eV (0.6%), where the percentages are of those energies' mean size. r²SCAN+rVV10 makes the clean slab a stronger magnet than rev-vdW-DF2 does (0.81 μB an atom against 0.65), and can stand apart on it: counted from CH₄ and H₂, it puts a C atom 0.48 eV higher, against at most 0.13 on the pure metals without spin.", "method": "Plane-wave PAW DFT in our DFT code. rev-vdW-DF2 made the structures and vibrations, from starts that learned potentials proposed, and r²SCAN+rVV10, optB88-vdW and RPBE are single points on those structures. optB88-vdW is close kin to rev-vdW-DF2, so their agreement shows little, and RPBE has no dispersion, so it binds large fragments too weakly. A star marks what is adsorbed. Each fragment is alone in its cell on a clean face, where a film that grows is crowded and rough. Energies are electronic, with no zero-point energy unless they say so. The slab is Ni64, with its lowest 32 atoms held, in a cell of 0.85 nm² by 25 Å, with a dipole correction. Its k-mesh is 2×2 shifted for structures and 3×3 shifted for energies, which are extrapolated from a Gaussian smearing of 0.2 eV. Each energy had a search for lower electronic states. rev-vdW-DF2's also tested for a magnet, and the other methods have spin only where it found one. Wavenumbers are with the slab held still, so by the reduced mass the stretch of a bond to one of its atoms is too low, by up to about half where that atom is much the lighter. Reactants and products are each at their lowest found, and apart, from runs that aren't among those timed here. For a metal complex that any cycle doses, a whole silane, H2, O2, O3 and N2O, that is only among the forms in which it lands from the gas. Atoms count as bonded within 1.22 times the sum of their covalent radii plus 0.1 Å, and hollows of different stacking aren't told apart.", "search": "The learned potential PET-MAD began 64 scans, and refined the lowest. Another learned potential climbed from 32 copies of the lowest tops. DFT tried 3 of the lowest paths, and a lower one may exist. Moves between sites and conformers are taken to be faster than the step. One calculator jumped between all these structures, which is the likely cause of any warning on its trajectory's energy.", "known_errors": ["Against 15 barriers of small molecules on Ru, Rh, Ir and NiAl, derived from measurements (three are those of functionals that match molecular beams, one of them RPBE), the mean absolute error was 0.41 eV (46% of the mean size) in rev-vdW-DF2, 0.50 (55%) in r²SCAN+rVV10, 0.35 (39%) in optB88-vdW and 0.16 (18%) in RPBE. On average rev-vdW-DF2 put the 7 from the gas 0.56 eV (77%) too low, the 5 splittings on the surface 0.29 eV (31%) too low and the 3 recombinations 0.28 eV (22%) too high. In rev-vdW-DF2, 29 differences between them of over 0.2 eV (0.87 on average) were 58% off, and 86% had the right sign. So rev-vdW-DF2 missed our pass mark (0.2 eV and 25%, with differences under 50% off and 85% right in sign). RPBE met it. Trends between faces are barely tested. No measured case had a halogen, a precursor or a large ligand, or was on Mo or a silicide.", "In all 26 whole reactions that were checked against tabulated enthalpies (of metal halides, carbonyls and RuO₄), all four methods put the way from the gaseous precursor to the film too far uphill, by a mean 1.6 to 1.9 eV a molecule (47% to 57% of the mean size). Their spread doesn't show this error, and how it's shared among the steps is unknown.", "A random 162 steps were searched again on PET-MAD alone, about three times as hard and from another seed. In rev-vdW-DF2 its top was over 0.1 eV lower (about 14% of a typical barrier) in 24, and that much higher in 11. Only 10 of the lower ones were converged saddles that lead to the products, and those were at most 0.5 eV lower.", "As a test of the program alone, VASP made r²SCAN+rVV10 single points on the same structures for 1099 steps of smaller fragments without spin. Its barriers differed from our DFT code's by a mean 0.004 eV (0.6% of their mean size), and by at most 0.03."], "outcome": "On the lowest proposed path DFT couldn't converge this step's saddle, so the barrier is only an estimate, which may be too high or too low. The top is no stationary point: DFT relaxed it with its reacting coordinates held where PET-MAD's path was highest, and with springs on any other bond within the adsorbate that was about to part. Its distances from the slab were held too, as a first relaxation slid away from that point or was otherwise unsound. ", "reaction_energy_eV": {"rev-vdW-DF2": 0.96, "r²SCAN+rVV10": 1.02, "optB88-vdW": 1.04, "RPBE": 1.51, "range": "0.55 eV, 49% of their mean size (0.08 eV without RPBE)", "signs": "agree"}, "in_rev-vdW-DF2": {"apart": {"NiCp(NO)*": "Ni to 3 Ni; N to 2 Ni; O to 1 Ni", "O*": "O to 3 Ni", "Ni(NO)*": "Ni to 3 Ni; N to 3 Ni", "cyclo[CH(O)CHCHCHCH]*": "O to 2 Ni; C to 1 Ni (×4)"}, "at_the_top": {"bonds_to_the_slab_Å": {"Ni1–Ni(s)": [2.33, 2.33, 2.47], "C2–Ni(s)": [2.0], "C4–Ni(s)": [2.02, 2.21], "C6–Ni(s)": [2.05], "N12–Ni(s)": [1.81], "O13–Ni(s)": [2.04, 2.09], "O14–Ni(s)": [1.89, 1.91]}, "own_bonds_Å": {"C2–C4": 1.46, "C4–C6": 1.48, "C6–C8": 1.43, "C2–C10": 1.45, "C8–C10": 1.41, "Ni1–N12": 1.77, "N12–O13": 1.32, "Ni1–O14": 1.85}, "bader_charge_e": -1.33, "bader_charges_e": {"Ni1": 0.53, "C2": -0.12, "C4": -0.21, "C6": -0.12, "C8": -0.04, "C10": 0.06, "N12": -0.27, "O13": -0.56, "O14": -0.89}, "work_function_eV": {"clean": 5.33, "with_it": 4.48}, "d_band_centre_of_the_bonded_atoms_when_clean_eV": -1.46, "moment_of_the_cell_μB": {"clean": 41.45, "with_it": 39.54}, "largest_move_of_a_slab_atom_Å": 0.19, "wavenumbers_cm-1": "168i 77 83 95 101 138 166 192 193 262 283 301 308 360 440 466 504 528 584 712 746 769 784 799 843 911 948 957 994 1011 1046 1054 1173 1256 1286 1358 1382 2687 3050 3052 3107 3126"}}, "notes_on_the_results": {"doubts": ["Ni(NO)* has a ligand that touches its Ni only by another atom than the usual N, which is 2.47 Å away."]}, "run_times": ["a search for a fragment's poses with the learned potential PET-MAD (77 atoms): 832 s on 16 vCPUs (AMD EPYC).", "a search for a step's saddles with the learned potential PET-MAD (78 atoms): 4,922 s on 16 vCPUs (AMD EPYC).", "rev-vdW-DF2 search for a saddle and its ends in our DFT code, with the learned potential PET-MAD choosing the steps (78 atoms): 13,014 s on 16 vCPUs (Intel Xeon).", "rev-vdW-DF2 relaxation of a slab in our DFT code (64 atoms): 78 s on 16 vCPUs (AMD EPYC).", "rev-vdW-DF2 single point on a slab in our DFT code, with a search for lower electronic states, 3 runs (64 to 78 atoms): 123 to 543 s each on 16 vCPUs (AMD EPYC, Intel Xeon).", "r²SCAN+rVV10 single point on a slab in our DFT code, with a search for lower electronic states, 2 runs (64 to 78 atoms): 818 to 859 s each on 16 vCPUs (AMD EPYC).", "optB88-vdW single point on a slab in our DFT code, with a search for lower electronic states, 2 runs (64 to 78 atoms): 396 to 463 s each on 16 vCPUs (Intel Xeon).", "RPBE single point on a slab in our DFT code, with a search for lower electronic states, 2 runs (64 to 78 atoms): 187 to 324 s each on 16 vCPUs (Intel Xeon).", "searches for saddles and their ends with a learned potential, and not DFT (78 atoms): 23 s on one shared H100.", "rev-vdW-DF2 relaxation of a held top in our DFT code, with the learned potential PET-MAD choosing the steps (78 atoms): 335 s on 16 vCPUs (Intel Xeon).", "rev-vdW-DF2 force constants of an adsorbate by finite differences in our DFT code, 3 runs (78 atoms): 1,191 to 2,287 s each on 16 vCPUs (AMD EPYC, Intel Xeon)."]}